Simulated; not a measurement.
{"formula": "Ra2Cu(PO4)2", "space_group": "C2/m", "property": "relaxed structure and formation energy", "method": {"name": "r²SCAN", "program": "dft", "known_error": "On oxides and halides in our tests, it missed measured formation enthalpies by 0.07 eV per atom and volumes by 1% on average."}, "notes": ["A learned potential took the relaxation's first steps, and DFT finished it. No distortion of lower symmetry was looked for, except any that an order of spins or orbitals brings, so the crystal may be unstable against one.", "The values with spin–orbit coupling rest on a further run, with no atom moved and the spins started along c. All the others leave it out.", "The hull is built from a list of measured and predicted phases of these elements, in the same method. Most of those were relaxed by a learned potential and then loosely by DFT, which in a few left the potential's cell as it was.", "In our tests the cohesive energies of 22 transition metals missed by 0.4 eV per atom on average, and a compound carries its elements' errors in proportion.", "A label such as O1 counts that element's sites, in the structure's order.", "The formation energy is relative to bcc Ra, fcc Cu, black P (measured enthalpies usually start from red P or else from white P, which lies higher) and O₂ molecules.", "Our list of phases has no other structure of this formula, so none was compared.", "Nearly all the compounds of Ra from which the hull is built are copies of like elements' compounds, so a missing competing phase is likelier than usual.", "Radium has no stable isotope, so this crystal is radioactive.", "Its gap is called direct or indirect in the zone of the magnetic cell, which is twice as large as the crystal's primitive cell and folds its bands.", "r²SCAN can choose the wrong magnetic order, or give one to a crystal that really has none."], "caution": "Some of these results are doubtful; see the notes after them.", "structure": {"cell": {"a": 12.575, "b": 5.171, "c": 7.05, "beta": 105.46}, "sites": [["Ra", "4i", 0.3256, 0, 0.285], ["Cu", "2a", 0, 0, 0], ["P", "4i", 0.3718, 0, 0.8013], ["O", "4i", 0.2532, 0, 0.6658], ["O", "4i", 0.4548, 0, 0.6798], ["O", "8j", 0.1174, 0.2565, 0.0633]], "relaxed_in": "r²SCAN", "before_relaxation": {"source": "a guess, made by putting other elements into another crystal's structure, with its cell estimated from like compounds, by learned potentials and a fit to DFT's volumes", "space_group": "C2/m", "cell": {"a": 12.384, "b": 5.233, "c": 7.001, "beta": 105.1}, "sites": [["Ra", "4i", 0.3265, 0, 0.2812], ["Cu", "2a", 0, 0, 0], ["P", "4i", 0.3661, 0, 0.799], ["O", "4i", 0.2467, 0, 0.6579], ["O", "4i", 0.4525, 0, 0.6783], ["O", "8j", 0.1238, 0.2606, 0.0647]]}}, "values": {"formation_energy_eV_per_atom": -2.632, "energy_above_hull_meV_per_atom": 0, "cohesive_energy_eV_per_atom": 5.43, "band_gap_eV": 1.88, "gap_is_direct": false, "least_direct_gap_eV": 1.92, "density_g_per_cm3": 5.3, "volume_Å3_per_atom": 16.99, "magnetic_order": "antiferromagnetic", "kind_of_order_is_decided_in_this_method": true, "net_moment_μB_per_formula_unit": 0.0, "formation_energy_with_spin_orbit_eV_per_atom": -2.631, "band_gap_with_spin_orbit_eV": 1.88, "dimensions_of_bonding": 3, "is_polar": false, "nearest_neighbours_Å": {"P–O": 1.52, "Cu–O": 1.95, "Ra–O": 2.71}, "neighbours": {"Ra": "9 O at 2.71 to 3.06 Å", "Cu": "4 O at 1.95 Å [CuO₄ square, angles 86 to 94°]", "P": "4 O (1 at 1.52, 1 at 1.54 and 2 at 1.56 Å)", "O1": "1 P at 1.54 Å and 3 Ra (2 at 2.82 and 1 at 3.06 Å)", "O2": "1 P at 1.52 Å and 2 Ra at 2.71 and 2.82 Å", "O3": "1 P at 1.56 Å, 1 Cu at 1.95 Å (P–O–Cu 129°) and 2 Ra at 2.98 and 3.01 Å"}, "lowest_mixture_of_other_formulas": [{"formula": "Ra2P2O7", "space_group": "Pnma", "share_of_atoms": 0.846, "formation_energy_eV_per_atom": -2.963, "structure_is_by_analogy": true}, {"formula": "CuO", "space_group": "C2/c", "share_of_atoms": 0.154, "formation_energy_eV_per_atom": -0.771, "structure_is_from": "the Materials Project"}], "energy_above_that_mixture_meV_per_atom": -7}, "notes_on_the_results": {"notes": ["Through its 9 O, Ra shares edges with 5 Ra, 1 Cu and 4 P, and corners with 2 Ra, 2 Cu and 1 P. Through its 4 O, Cu shares edges with 2 Ra, and corners with 4 Ra and 4 P. Through its 4 O, P shares edges with 4 Ra, and corners with 1 Ra and 2 Cu.", "The relaxed crystal is itself among the listed phases, one built by analogy with a form of Ba₂CuP₂O₈.", "Without a U, the gap in r²SCAN of a compound with moments on an open d shell can be several times too narrow."]}, "run_times": {"relaxation_and_ground_state": ["The learned potential PET-MAD, first guess at the structure, which DFT may not use (13 atoms): 8 s on 4 vCPUs (AMD EPYC).", "r²SCAN single point, 5 runs (13 atoms): from 19 s (48 k-points, light settings) to 46 s (48 k-points, spin-polarised, light settings) on 4 vCPUs (Intel Xeon), summing to 3.3 min.", "r²SCAN single point, 7 runs (spin-polarised): from 8 s (26 atoms, 24 k-points, light settings) to 3.2 min (26 atoms, 96 k-points) on 16 vCPUs, summing to 5.2 min.", "r²SCAN relaxation (13 atoms, 48 k-points, spin-polarised, 8 steps): 89 s on 16 vCPUs (Intel Xeon).", "r²SCAN single point with band energies, 3 runs (26 atoms, spin-polarised): from 45 s (18 k-points, bands at 12 k-points) to 2.9 min (96 k-points, bands at 108 k-points) on 16 vCPUs (Intel Xeon), summing to 5.5 min.", "r²SCAN+SOC single point with band energies (26 atoms, 18 k-points, bands at 12 k-points): 5.2 min on 16 vCPUs (Intel Xeon).", "Together these used 4.8 vCPU-hours."]}}